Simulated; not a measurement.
{"formula": "K8Sb2Se", "space_group": "Immm", "property": "spin–orbit splittings at the band edges", "method": {"name": "r²SCAN with spin–orbit coupling", "program": "dft", "known_error": "In our tests on 11 semiconductors with no atom heavier than tellurium, r²SCAN's split-off energies were typically 5% under the measured ones (in Carrier and Wei, arXiv:cond-mat/0403409), while its gaps are usually too narrow, and its spin splittings have had only one test against measurement (Sakano et al., arXiv:1205.3005)."}, "notes": ["The bands, and so the gap, were made self-consistent with spin–orbit coupling, with no atom moved.", "The crystal has an inversion, which with time reversal keeps every level twofold, so no band's spins are split.", "Coordinates of k are in the reciprocal axes of the conventional cell.", "The remaining notes are on the crystal's structure and ground state.", "Without spin–orbit coupling, a narrow gap in r²SCAN+rVV10 of a compound of Sb, Te, Hg or Tl can be too wide as well as too narrow."], "structure": {"cell": {"a": 5.894, "b": 7.898, "c": 17.799}, "sites": [["K", "4g", 0, 0.2608, 0], ["K", "4i", 0, 0, 0.1972], ["K", "8l", 0, 0.2446, 0.3565], ["Sb", "4j", 0.5, 0, 0.3234], ["Se", "2b", 0, 0.5, 0.5]], "relaxed_in": "r²SCAN+rVV10", "starting_structure": "a calculated one from the Alexandria database"}, "values": {"r²SCAN_gap_without_the_coupling_eV": 0.98, "r²SCAN_gap_with_the_coupling_eV": 0.88, "valence_top_at": "zone-boundary point k = (0, 0, 1)", "conduction_bottom_at": "Γ", "valence_spin_splitting_meV": 0, "valence_spin_splitting_coefficient_α_eV_Å": 0, "conduction_spin_splitting_meV": 0, "conduction_spin_splitting_coefficient_α_eV_Å": 0}, "ground_state": {"method": "r²SCAN+rVV10", "program": "dft", "energy_above_hull_meV_per_atom": 16, "magnetic_order": "none"}, "notes_on_the_results": {"notes": ["Without the coupling, neither edge is a threefold level that lies clear of the other bands, so no split-off energy is given."]}, "run_times": {"this_property": ["r²SCAN single point, 2 runs (11 atoms): 13 s (24 k-points) and 27 s (120 k-points) on 4 vCPUs (Intel Xeon).", "r²SCAN single point with band energies (11 atoms, 64 k-points, bands at 78 k-points): 9 s on 16 vCPUs (AMD EPYC).", "r²SCAN single point with band energies (11 atoms, 64 k-points, bands at 8 k-points): 26 s on 4 vCPUs (Intel Xeon).", "r²SCAN+SOC single point with band energies (11 atoms, 48 k-points, with a search for the band edges over many further k-points): 65 s on 16 vCPUs (Intel Xeon).", "Together these used 24 vCPU-minutes."]}}